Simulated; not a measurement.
{"formula": "CoOs(NH3)6(SCN)6", "space_group": "P-1", "property": "orbital make-up of the electronic states", "method": {"name": "r²SCAN+rVV10, with Löwdin's projections of the states", "program": "our DFT code", "known_error": "In our tests on 61 crystals, our DFT code and VASP agreed within 0.05 eV on a centre and 1 point on a share nine times in ten, but another choice of orbitals often changes a share by 10 to 60% of itself, and typically moves a centre by 0.1 eV, or by 0.3 for an early metal's d and 0.7 for a metal's p."}, "notes": ["Our DFT code projects the states on free atoms' orbitals, made orthogonal by Löwdin's method, and our own script averages over energy, so counts and shares are approximate.", "A shell's centre is the mean energy of the middle 80% of its filled states, over all its element's atoms, and its marks are the means around their 10% and 90% points. Its count includes its share of the bonds, so a formally empty shell has one too.", "What a shell has below the lowest energy that is counted, as in the 2s bands of N, O and F, is left out, so its count can be short.", "Energies are from the valence-band top, and states are counted down to −12 eV. A shell may have gaps between its marks, so its centre is a mean and needn't be a level. Weight in a distant band can pull a mark far out, and the centre too.", "The shares of the highest filled and the lowest empty state are means over any states that are degenerate with them. Those within 0.3 eV can differ, since a flatter band nearby can outweigh that state.", "The rest of the states lies in shells that aren't named, such as most elements' outer s, or in no orbital, as between the atoms. Most metals' empty p shells aren't projected on, so their neighbours' counts and shares take in part of that weight.", "These states are calculated without spin–orbit coupling, which would split Os 5d.", "The remaining notes are on the crystal's structure and ground state.", "Without a U, the gap in r²SCAN+rVV10 of a compound with moments on an open d shell can be several times too narrow.", "The magnetic orders were compared without spin–orbit coupling, which is strong on Os, and can change which is lowest.", "r²SCAN+rVV10 can choose the wrong magnetic order, or give one to a crystal that really has none."], "values": {"filled_shells": {"Co 3d": {"electrons_per_atom": 7.4, "centre_eV": -2.2, "lower_mark_eV": -5.4, "upper_mark_eV": -1.6}, "Os 5d": {"electrons_per_atom": 6.7, "centre_eV": -2.44, "lower_mark_eV": -6.7, "upper_mark_eV": -0.2}, "C 2p": {"electrons_per_atom": 2.1, "centre_eV": -4.96, "lower_mark_eV": -6.6, "upper_mark_eV": -3.6}, "N 2p": {"electrons_per_atom": 4.0, "centre_eV": -5.72, "lower_mark_eV": -8.8, "upper_mark_eV": -2.7}, "H 1s": {"electrons_per_atom": 0.4, "centre_eV": -8.18, "lower_mark_eV": -9.3, "upper_mark_eV": -6.3}, "S 3p": {"electrons_per_atom": 4.2, "centre_eV": -3.74, "lower_mark_eV": -7.8, "upper_mark_eV": -1.1}}, "shares_within_0.3_eV_of_the_valence_band_top_percent": {"Os 5d": 52, "S 3p": 31, "N 2p": 12, "C 2p": 1, "the rest": 3}, "shares_within_0.3_eV_of_the_conduction_band_bottom_percent": {"Os 5d": 61, "S 3p": 23, "N 2p": 10, "C 2p": 2, "the rest": 3}, "shares_of_the_highest_filled_state_percent": {"Os 5d": 52, "S 3p": 31, "N 2p": 11, "C 2p": 1, "the rest": 3}, "shares_of_the_lowest_empty_state_percent": {"Os 5d": 61, "S 3p": 22, "N 2p": 10, "C 2p": 2, "the rest": 3}}, "structure": {"cell": {"a": 7.369, "b": 7.691, "c": 9.04, "alpha": 97.58, "beta": 98.11, "gamma": 95.77}, "sites": [["Co", "1a", 0, 0, 0], ["Os", "1h", 0.5, 0.5, 0.5], ["C", "2i", 0.1645, 0.4651, 0.6878], ["C", "2i", 0.2717, 0.8433, 0.4676], ["C", "2i", 0.4729, 0.6596, 0.1695], ["N", "2i", 0.0121, 0.2419, 0.9548], ["N", "2i", 0.1064, 0.9405, 0.8152], ["N", "2i", 0.1353, 0.5433, 0.8], ["N", "2i", 0.1619, 0.8914, 0.3808], ["N", "2i", 0.2513, 0.0455, 0.1122], ["N", "2i", 0.4543, 0.229, 0.8863], ["H", "2i", 0.0276, 0.9757, 0.7237], ["H", "2i", 0.0362, 0.6725, 0.9672], ["H", "2i", 0.0625, 0.7533, 0.1485], ["H", "2i", 0.1224, 0.8098, 0.791], ["H", "2i", 0.1428, 0.2945, 0.9479], ["H", "2i", 0.2338, 0.0111, 0.8242], ["H", "2i", 0.2521, 0.0434, 0.2251], ["H", "2i", 0.3204, 0.1627, 0.0986], ["H", "2i", 0.333, 0.9511, 0.0814], ["S", "2i", 0.209, 0.3565, 0.5291], ["S", "2i", 0.358, 0.504, 0.2419], ["S", "2i", 0.422, 0.7798, 0.5974]], "relaxed_in": "r²SCAN+rVV10", "starting_structure": "a calculated one from the Open Quantum Materials Database"}, "ground_state": {"method": "r²SCAN+rVV10", "program": "our DFT code", "energy_above_hull_meV_per_atom": 147, "magnetic_order": "antiferromagnetic"}, "notes_on_the_results": {"notes": ["The remaining notes are on the crystal's structure and ground state.", "The crystal's relaxation began in space group R-3 with 44 atoms in the primitive cell, and didn't keep that symmetry."]}, "run_times": {"this_property": ["Our DFT code, r²SCAN+rVV10 single point with density of states (88 atoms, 36 k-points, 210-point k-mesh for the density of states, spin-polarised): 19 min on 16 vCPUs (Intel Xeon)."]}}